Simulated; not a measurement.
{"title": "On bare rutile TiO₂(110), SOCl₂ hands one Cl to one Ti atom, while the rest of it bonds to an O atom", "sort": "barrier of a ligand's transfer to an oxide", "process": "A model of a step in thermal atomic layer etching. Materials and reagents are varied systematically, so this pair needn't be a known or workable etch.", "equation": "O* + SOCl₂ → O–SOCl* + Cl*", "notation": "A star marks what is bound to the surface. Each gas is the one written molecule, though some would condense or form dimers, as those of Al and Ga do strongly.", "surface": "bare rutile TiO₂(110). The reacting atom is one of the top Ti atoms, chosen for its low coordination. It starts with 5 O as neighbours. Only paths that hand the ligand to that atom were searched.", "series": [{"series": "On oxides, SOCl₂ hands one Cl to a metal atom, while the rest of it bonds to an O atom", "what_changes": "the surface", "here": "bare rutile TiO₂(110)"}, {"series": "On the (110) face of a rutile dioxide, SOCl₂ hands one Cl to a metal atom, while the rest of it bonds to an O atom", "what_changes": "the compound", "here": "TiO₂"}, {"series": "On bare rutile TiO₂(110), a reagent hands one Cl to one Ti atom, while the rest of it bonds to an O atom", "what_changes": "the reagent", "here": "SOCl₂"}], "method": {"slab": "The slab was cut from the bulk crystal, with 3 trilayers, of which the lowest is held. Its back has split water, which stands in for the crystal below. For this record DFT relaxed all but the 54 held atoms of the slab's 126 (Ti₃₆H₁₂O₇₈), in a periodic cell of 10.97 by 10.97 Å at 72° (1.15 nm²) that is 27.5 Å high.", "dft": "Plane-wave PAW DFT, with a cutoff of 540 eV (around which the plane waves fade out), the Γ point alone, Gaussian smearing of 0.02 eV and a dipole correction. Each gas is one molecule in a box, at the same cutoff. Structures were converged on r²SCAN+rVV10's own forces, to 0.03 eV/Å unless a doubt says otherwise, by our optimiser, in which a learned potential only chooses the next point. Each energy is then a single point with a search for lower electronic states, magnetic ones included. The values in HSE06-D3(BJ), rev-vdW-DF2, RPBE and ωB97M-V are such single points on r²SCAN+rVV10's structures, and not those methods' own minima or saddles. RPBE has no dispersion term, so can put a state that dispersion binds, as it does a large adsorbed molecule, far too high.", "search": "Paths were searched with the potential PET-MAD (PET-MAD-S 1.6, learned from r²SCAN without spin), with D3(BJ) added. From 16 choices of reacting atoms it relaxed 218 poses with the bonds half made, tried to climb from 32 of them to saddles, and drove the bonds from 20 other starts, and found 21 paths, repeats included. The choices were of these sorts: S goes to a bridging O that isn't bonded to that Ti atom; S goes to a bridging O of the same Ti atom. 3 of the lowest paths were then tried in DFT. The record gives one that runs downhill from the gas if there is one, and otherwise the lowest, preferring those without side reactions. Each saddle has a negative curvature in DFT, and was followed down on both sides. A lower path, or another reaction altogether, may exist. Any barrier between the gas and the path's start wasn't searched for in DFT.", "zero_point_terms": "They are harmonic, from the vibrations of 13 atoms at and around the reacting bonds, with all the others held.", "warnings": "The optimiser's points go through the program's interface for dynamics, which can warn of a trajectory's energy whenever the search jumps to an unrelated structure. A real change of electronic state at a given structure shows against its single point, and is then listed as a doubt."}, "known_errors": ["This sort of step hasn't been checked against measurements on surfaces.", "A search with twice the effort and another seed led DFT to a highest saddle or a product over 0.1 eV lower in 8 of 28 repeated cases (by up to 1.19 eV), and to another sort of outcome in 3. On bare oxides alone, it found a lower one in 4 of 7. A finer k-mesh changed 14 cases' energies by 0.003 eV on average (0.4% of their mean size), and by at most 0.01.", "Molecules and crystals passed our check of the changes between like cases, against measured or tabulated enthalpies, which include the vibrations that these energies lack. r²SCAN+rVV10's mean errors, with their shares of the enthalpies' mean size, were 0.17 eV (5%) for 19 sublimations of halides, 0.10 eV (9%) for 13 gaseous dimers and adducts, 0.31 eV (33%) for 9 gas reactions that each exchange two to four F for Cl (half of it from InF₃ alone) and 0.33 eV (35%) for 4 reactions that form gaseous acetylacetonates. In the first two groups its values mostly lie above the enthalpies. On r²SCAN+rVV10's structures the four shares were 4, 8, 50 and 52% in HSE06-D3(BJ); 11, 10, 39 and 46% in rev-vdW-DF2; 43, 42, 41 and 53% in RPBE; 4, 5, 35 and 24% in ωB97M-V.", "Energies are electronic ones, extrapolated to no smearing, with no zero-point, thermal or entropy terms and no spin–orbit coupling. They hold for this slab and coverage, and the slab's size wasn't varied for this case.", "Products in which the halogen has also taken the site of one of the surface's O weren't sought, so the series leave out the few that turned up. "], "doubts": ["Some of these results are doubtful; see the notes after them."], "reacting_bonds": {"site_and_mechanism": "S goes to a bridging O that isn't bonded to that Ti atom", "bonds_to_form": ["Cl130–Ti98", "S127–O126"], "bonds_to_break": ["S127–Cl130"]}, "outcome": "One saddle was found on the path.", "values": [{"quantity": "barrier", "definition": "The energy of the saddle less that of the path's start.", "eV": {"r²SCAN+rVV10": 0.24, "HSE06-D3(BJ)": 0.34, "rev-vdW-DF2": 0.2, "RPBE": 0.46, "ωB97M-V": 0.5}, "agreement": "The slab's 4 methods with dispersion span 0.30 eV, or 125% of r²SCAN+rVV10's value.", "zero_point_term_to_add_eV": {"r²SCAN+rVV10": -0.02}}, {"quantity": "saddle's energy from the gas", "definition": "The energy of the saddle less that of the reactants apart. It's negative where the saddle lies below the gas's level.", "eV": {"r²SCAN+rVV10": -0.8, "HSE06-D3(BJ)": -0.76, "rev-vdW-DF2": -0.64, "RPBE": 0.75, "ωB97M-V": -0.61}, "agreement": "The slab's 4 methods with dispersion agree on the sign, and span 0.19 eV, or 24% of r²SCAN+rVV10's value. RPBE, without dispersion, has the opposite sign to r²SCAN+rVV10.", "zero_point_term_to_add_eV": {"r²SCAN+rVV10": 0.01}}, {"quantity": "reverse barrier", "definition": "The energy of the saddle less that of the path's end.", "eV": {"r²SCAN+rVV10": 1.31, "HSE06-D3(BJ)": 1.52, "rev-vdW-DF2": 1.08, "RPBE": 1.16, "ωB97M-V": 1.72}, "agreement": "The slab's 4 methods with dispersion span 0.64 eV, or 49% of r²SCAN+rVV10's value.", "zero_point_term_to_add_eV": {"r²SCAN+rVV10": -0.04}}, {"quantity": "largest rise", "definition": "Each method's own largest rise from one state to a later one, between the reactants and the products, among the states that it calculated. In r²SCAN+rVV10 it's from the path's start to the saddle.", "eV": {"r²SCAN+rVV10": 0.24, "HSE06-D3(BJ)": 0.34, "rev-vdW-DF2": 0.2, "RPBE": 0.75, "ωB97M-V": 0.5}, "agreement": "The slab's 4 methods with dispersion span 0.30 eV, or 125% of r²SCAN+rVV10's value.", "zero_point_term_to_add_eV": {"r²SCAN+rVV10": -0.02}}, {"quantity": "adsorption energy", "definition": "The energy of the path's start less that of the reactants apart. It's negative where the gas binds, before it reacts. Only places near the reacting sites were searched.", "eV": {"r²SCAN+rVV10": -1.04, "HSE06-D3(BJ)": -1.1, "rev-vdW-DF2": -0.84, "RPBE": 0.29, "ωB97M-V": -1.1}, "agreement": "The slab's 4 methods with dispersion agree on the sign, and span 0.26 eV, or 25% of r²SCAN+rVV10's value. RPBE, without dispersion, has the opposite sign to r²SCAN+rVV10.", "zero_point_term_to_add_eV": {"r²SCAN+rVV10": 0.03}}, {"quantity": "reaction energy", "definition": "The energy of the path's end less that of the reactants apart. It's negative where the step releases energy. The product is the minimum in which this path ends, and may not be the lowest.", "eV": {"r²SCAN+rVV10": -2.11, "HSE06-D3(BJ)": -2.29, "rev-vdW-DF2": -1.72, "RPBE": -0.41, "ωB97M-V": -2.32}, "agreement": "The slab's 4 methods with dispersion agree on the sign, and span 0.60 eV, or 28% of r²SCAN+rVV10's value. RPBE, without dispersion, has the same sign as r²SCAN+rVV10.", "zero_point_term_to_add_eV": {"r²SCAN+rVV10": 0.05}}], "rate_constants": {"about": "log₁₀ of rates in s⁻¹ over one saddle at one site, by harmonic transition-state theory. Each takes its method's energies, and r²SCAN+rVV10's quantum vibrations of the atoms that the zero-point terms cover, with those under 50 cm⁻¹ raised to that. The spread is that of the methods with dispersion. It isn't the whole error, since tunnelling, other paths, anharmonic motion and the other atoms' entropy are left out. None is given where a barrier is too low for the theory, or from a molecule that the method binds by under 3kT. They haven't been checked against measurements, and aren't rates of growth or etching.", "tables": [{"of": "From the gas over the saddle. It's for a free site and an ideal gas at 1 Torr, and holds while adsorbed molecules mostly desorb again. None is given where they would mostly fill the site.", "rates": [{"celsius": 350, "log10_per_second": {"r²SCAN+rVV10": null, "HSE06-D3(BJ)": null, "rev-vdW-DF2": 4.5, "RPBE": -6.7, "ωB97M-V": 4.3}}]}, {"of": "From the path's start over the saddle. The molecule can desorb instead, so this doesn't rank gases by how readily they react.", "rates": [{"celsius": 150, "log10_per_second": {"r²SCAN+rVV10": 9.5, "HSE06-D3(BJ)": 8.3, "rev-vdW-DF2": 9.9, "RPBE": null, "ωB97M-V": 6.4}, "spread_in_decades": 3.5}, {"celsius": 250, "log10_per_second": {"r²SCAN+rVV10": 10.0, "HSE06-D3(BJ)": 9.0, "rev-vdW-DF2": 10.4, "RPBE": null, "ωB97M-V": 7.5}, "spread_in_decades": 2.9}, {"celsius": 350, "log10_per_second": {"r²SCAN+rVV10": 10.3, "HSE06-D3(BJ)": 9.5, "rev-vdW-DF2": 10.6, "RPBE": null, "ωB97M-V": 8.2}, "spread_in_decades": 2.4}]}, {"of": "Backwards from the path's end over the saddle.", "rates": [{"celsius": 150, "log10_per_second": {"r²SCAN+rVV10": -2.5, "HSE06-D3(BJ)": -5.0, "rev-vdW-DF2": 0.3, "RPBE": -0.6, "ωB97M-V": -7.3}, "spread_in_decades": 7.6}, {"celsius": 250, "log10_per_second": {"r²SCAN+rVV10": 0.5, "HSE06-D3(BJ)": -1.6, "rev-vdW-DF2": 2.7, "RPBE": 1.9, "ωB97M-V": -3.5}, "spread_in_decades": 6.2}, {"celsius": 350, "log10_per_second": {"r²SCAN+rVV10": 2.5, "HSE06-D3(BJ)": 0.8, "rev-vdW-DF2": 4.3, "RPBE": 3.7, "ωB97M-V": -0.8}, "spread_in_decades": 5.1}]}]}, "notes": ["A separate search over sites and conformers found no product of this equation alone that lies more than 0.05 eV below this path's."], "states": {"about": "All of these are r²SCAN+rVV10's, unless a key names another method. An atom's number is its place in the cell, and a bonded neighbour is any atom within about 1.3 times the sum of the covalent radii, which at a saddle can be a mere contact. Energies count from the surface before the step, with any arriving gas far away. An imaginary wavenumber is from DFT's curvature along a direction that the optimiser's model gave, so its size is a lower limit. A slab's gap and edges are those of the whole thin slab at its k-points, surface states and underside included, so they aren't the material's own. Where a molecule has no bound empty level, its LUMO is a state of its box. The dipole is the whole cell's, and is positive where its positive end is on top. A bond is called parted once it's over a fifth longer than at first, so its atoms can still be bonded neighbours.", "in_order": [{"state": "the surface before the step", "is": "a minimum", "bonded_neighbours_Å": {"Ti98": "O86 1.79, O110 1.94, O109 1.94, O119 1.94, O118 1.94", "O126": "Ti108 1.82, Ti107 1.82"}, "bader_charges_e": {"Ti98": 2.33, "O126": -1.04}, "gap_eV": {"r²SCAN+rVV10": 2.27, "HSE06-D3(BJ)": 3.43}, "band_edges_from_the_vacuum_eV": {"r²SCAN+rVV10": {"highest_filled": -7.53, "lowest_empty": -5.25}, "HSE06-D3(BJ)": {"highest_filled": -8.27, "lowest_empty": -4.84}}, "dipole_e_Å": -0.51}, {"state": "the arriving gas", "is": "a molecule of SOCl₂", "lengths_Å": {"S127–Cl130": 2.09}, "bonded_neighbours_Å": {"S127": "O128 1.44, Cl129 2.09, Cl130 2.09", "Cl130": "S127 2.09"}, "bader_charges_e": {"S127": 1.76, "Cl130": -0.27}, "homo_lumo_gap_eV": {"r²SCAN+rVV10": 4.44, "HSE06-D3(BJ)": 5.38}}, {"state": "the path's start", "is": "a minimum", "energy_eV": -1.04, "lengths_Å": {"Cl130–Ti98": 2.86, "S127–O126": 2.88, "S127–Cl130": 2.14}, "bonded_neighbours_Å": {"Ti98": "O86 1.81, O119 1.93, O110 1.94, O118 1.95, O109 1.95, Cl130 2.86", "O126": "Ti108 1.83, Ti107 1.84", "S127": "O128 1.46, Cl129 2.05, Cl130 2.14", "Cl130": "S127 2.14, Ti98 2.86"}, "bader_charges_e": {"Ti98": 2.33, "O126": -1.07, "S127": 1.78, "Cl130": -0.28, "sum over the atoms from the gas": 0.02}, "gap_eV": {"r²SCAN+rVV10": 2.27, "HSE06-D3(BJ)": 3.43}, "dipole_e_Å": -0.14, "other_bonds_since_the_reactants": "Ti99–O128 formed"}, {"state": "the saddle", "is": "a saddle", "energy_eV": -0.8, "lengths_Å": {"Cl130–Ti98": 2.55, "S127–O126": 2.18, "S127–Cl130": 2.46}, "angles_deg": {"S127–Cl130–Ti98": 89, "Cl130–S127–O126": 142}, "imaginary_wavenumber_per_cm": 166, "bonded_neighbours_Å": {"Ti98": "O86 1.91, O119 1.92, O118 1.93, O109 1.96, O110 1.96, Cl130 2.55", "O126": "Ti108 1.88, Ti107 1.97", "S127": "O128 1.47, Cl129 2.04, Cl130 2.46", "Cl130": "S127 2.46, Ti98 2.55"}, "bader_charges_e": {"Ti98": 2.34, "O126": -1.07, "S127": 1.82, "Cl130": -0.47, "sum over the atoms from the gas": -0.13}, "gap_eV": {"r²SCAN+rVV10": 2.27, "HSE06-D3(BJ)": 3.42}, "dipole_e_Å": -0.4, "other_bonds_since_the_reactants": "Ti99–O128 formed"}, {"state": "the path's end", "is": "a minimum", "energy_eV": -2.11, "lengths_Å": {"Cl130–Ti98": 2.23, "S127–O126": 1.55, "S127–Cl130": 3.39}, "bonded_neighbours_Å": {"Ti98": "O109 1.93, O110 1.96, O118 1.97, O119 1.97, O86 2.20, Cl130 2.23", "O126": "S127 1.55, Ti108 2.21, Ti107 2.25", "S127": "O128 1.50, O126 1.55, Cl129 2.08", "Cl130": "Ti98 2.23"}, "bader_charges_e": {"Ti98": 2.31, "O126": -1.35, "S127": 2.22, "Cl130": -0.53, "sum over the atoms from the gas": 0.12}, "gap_eV": {"r²SCAN+rVV10": 2.25, "HSE06-D3(BJ)": 3.4}, "dipole_e_Å": -0.64, "other_bonds_since_the_reactants": "Ti99–O128 formed, and O86–Ti98, Ti107–O126 and Ti108–O126 parted"}]}, "structures": {"about": "Positions in Å of the reacting groups and the atoms that hold them, with the vacuum along +z. The minima and saddles are r²SCAN+rVV10's. The slab is periodic in its plane, so two bonded atoms may be printed a cell apart.", "the path's start": "O86 2.39 1.73 12.85; Ti98 2.39 1.72 14.67; Ti99 4.77 3.50 14.70; Ti107 5.51 -0.05 14.97; Ti108 7.88 1.73 15.00; O109 0.47 1.83 14.96; O110 2.86 3.59 14.89; O118 1.92 -0.15 14.92; O119 4.30 1.60 14.93; O126 6.66 0.89 16.07; S127 4.53 2.05 17.60; O128 4.83 3.35 17.01; Cl129 4.70 2.36 19.62; Cl130 2.39 1.86 17.52", "the saddle": "O86 2.39 1.73 12.88; Ti98 2.40 1.69 14.79; Ti99 4.77 3.51 14.70; Ti107 5.49 -0.13 14.86; Ti108 7.88 1.75 14.99; O109 0.45 1.82 14.94; O110 2.88 3.60 14.88; O118 1.91 -0.17 14.87; O119 4.32 1.57 14.84; O126 6.59 0.94 16.10; S127 4.92 1.75 17.23; O128 5.08 3.16 16.88; Cl129 5.55 1.68 19.17; Cl130 2.46 1.73 17.34", "the path's end": "O86 2.37 1.73 12.85; Ti98 2.38 1.70 15.05; Ti99 4.80 3.42 14.78; Ti107 5.37 -0.14 14.75; Ti108 8.04 1.83 14.80; O109 0.46 1.82 14.90; O110 2.91 3.59 14.93; O118 1.90 -0.19 14.85; O119 4.32 1.54 14.76; O126 6.56 1.05 16.25; S127 5.76 1.76 17.37; O128 5.21 3.03 16.81; Cl129 7.29 2.45 18.60; Cl130 2.38 1.61 17.28"}, "notes_on_the_results": {"doubts": ["Binding on this face swings with the number of layers. On the bare slab, split water is bound about 0.1 eV (8%) more strongly than the mean for six and seven layers, and NH₃ within 2% of it. The slab's highest filled level lies in its lower half, about 0.3 eV inside the upper half's gap."]}, "run_times": ["search for a molecule's low forms with the learned potential OrbMol-v2 (4 atoms): 10 s on 8 vCPUs (AMD EPYC).", "search for the step's paths with the learned potential PET-MAD and D3(BJ) (130 atoms): 3,457 s on 16 vCPUs (AMD EPYC).", "r²SCAN+rVV10 relaxation, with the learned potential PET-MAD choosing the steps, 9 runs (126 to 130 atoms): 45 to 215 s each on 16 vCPUs (AMD EPYC, Intel Xeon).", "r²SCAN+rVV10 single point, with a search for lower electronic states, 12 runs (126 to 130 atoms): 82 to 190 s each on 16 vCPUs (AMD EPYC, Intel Xeon).", "r²SCAN+rVV10 relaxation of a molecule in the DFT code, with the learned potential PET-MAD choosing the steps (4 atoms): 15 s on 8 vCPUs (AMD EPYC).", "r²SCAN+rVV10 single point of a molecule in the DFT code, with a search for lower electronic states (4 atoms): 20 s on 8 vCPUs (AMD EPYC).", "r²SCAN+rVV10 search for saddles and their ends in the DFT code, with the learned potential PET-MAD choosing the steps (130 atoms): 715 s on 16 vCPUs (Intel Xeon).", "search for the lowest product with the learned potential PET-MAD and D3(BJ) (130 atoms): 626 s on 16 vCPUs (AMD EPYC).", "rev-vdW-DF2 single point of a molecule in the DFT code, with a search for lower electronic states (4 atoms): 13 s on 8 vCPUs (AMD EPYC).", "RPBE single point of a molecule in the DFT code, with a search for lower electronic states (4 atoms): 8 s on 8 vCPUs (AMD EPYC).", "HSE06-D3(BJ) single point of a molecule in the DFT code, with a search for lower electronic states (4 atoms): 15 s on 8 vCPUs (AMD EPYC).", "ωB97M-V single point of a molecule in the DFT code, with a search for lower electronic states (4 atoms): 36 s on 8 vCPUs (AMD EPYC).", "rev-vdW-DF2 single point, with a search for lower electronic states (126 atoms): 41 s on 16 vCPUs (AMD EPYC).", "RPBE single point, with a search for lower electronic states (126 atoms): 35 s on 16 vCPUs (Intel Xeon).", "HSE06-D3(BJ) single point, with a search for lower electronic states (126 atoms): 342 s on 16 vCPUs (AMD EPYC).", "ωB97M-V single point, with a search for lower electronic states (126 atoms): 927 s on 16 vCPUs (AMD EPYC).", "rev-vdW-DF2 single points on 3 structures in the DFT code, with a search for lower electronic states (130 atoms): 204 s on 16 vCPUs (Intel Xeon).", "RPBE single points on 3 structures in the DFT code, with a search for lower electronic states (130 atoms): 225 s on 16 vCPUs (AMD EPYC 9755).", "HSE06-D3(BJ) single points on 3 structures in the DFT code, with a search for lower electronic states (130 atoms): 1,162 s on 16 vCPUs (AMD EPYC).", "ωB97M-V single points on 3 structures in the DFT code, with a search for lower electronic states (130 atoms): 3,119 s on 16 vCPUs (AMD EPYC).", "r²SCAN+rVV10 force constants by finite differences in the DFT code, 4 runs (126 to 130 atoms): 549 to 1,151 s each on 16 vCPUs (AMD EPYC, Intel Xeon).", "r²SCAN+rVV10 force constants by finite differences in the DFT code (4 atoms): 59 s on 8 vCPUs (AMD EPYC)."]}